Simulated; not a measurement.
{"formula": "Ba2Zr7O16", "space_group": "R-3", "property": "point defect", "of": {"defect": "interstitial H"}, "method": {"name": "r²SCAN supercell at one k-point, searched from several starting structures in PBEsol, relaxed in VASP, given its energies by single points in our DFT code, corrected for its size, and set against HSE06's band edges", "program": "VASP 6.6.1 for the supercells' structures, with our DFT code for their energies, our DFT code for the band edges and the permittivity, and pydefect 0.10.1 for the correction", "known_error": "Hydrogen's levels were 0.07 eV from measured ones on average in eight semiconductors, though in wide gaps it came out deep where a shallow state is also seen; formation energies were 0.5 eV off for Schottky and Frenkel pairs, nearly all in halides, and a like calculation of neutral oxygen vacancies was 0.8 eV off. All those tests but the oxygen vacancies' had VASP's energies for the supercells, and not our DFT code's. The cells weren't relaxed again in our DFT code, which would usually change the energies only slightly."}, "notes": ["Charges from +1 to −1 were calculated, in a supercell of 75 atoms whose images lie 9.8 Å apart. There, at one mean-value k-point, away from Γ, VASP relaxed eleven defect structures with PBEsol, and then, with r²SCAN, the best at each charge that the defect held. A relaxation stops, often at its first step in the second functional, once it is predicted to gain under 4 meV more in the first or 8 meV in the second, and that gain is counted. One that runs out of steps may have up to 50 meV left. The size correction (after Kumagai and Oba) uses a static permittivity of 21 to 24 by axis.", "Only its likeliest places were calculated, so a lower one may have been missed. Only the nearest neighbours are listed, so longer bonds may be left out. HSE06 often makes so wide a gap too narrow, by a few tenths of an eV or, in the widest, by over 2 eV, so levels may lie further from one edge or both than is given, and one just inside the true gap may be missed. The edges' error also passes into the formation energies of charged states, and of those with a shallow or localised carrier.", "The remaining notes are on the crystal's structure and ground state.", "The gap in r²SCAN is typically 20 to 30% too narrow, by our tests."], "caution": "Some of these results are doubtful; see the notes after them.", "structure": {"cell": {"a": 6.479, "c": 27.197}, "sites": [["Ba", "6c", 0, 0, 0.3337], ["Zr", "3a", 0, 0, 0], ["Zr", "18f", 0.0021, 0.3689, 0.8837], ["O", "6c", 0, 0, 0.2342], ["O", "6c", 0, 0, 0.4315], ["O", "18f", 0.0054, 0.2693, 0.9551], ["O", "18f", 0.0132, 0.2889, 0.1374]], "relaxed_in": "r²SCAN", "starting_structure": "a calculated one from the Materials Project"}, "values": {"host_band_gap_eV": 5.42, "stable_charges": [1, -1], "transition_levels": [{"charges": "+1/-1", "above_valence_band_eV": 3.92, "below_conduction_band_eV": 1.51}], "formation_energy_with_fermi_level_at_valence_band_top_eV": {"+1": -2.13, "-1": 5.71}, "formation_energy_with_fermi_level_in_mid_gap_eV": 0.58, "growth_for_these_energies": {"favours_the_defect": "most", "chemical_potentials_from_elements_at_0_K_eV": {"H": -0.71}, "in_equilibrium_with": ["H₂ gas at 1000 K and 1 bar"]}}, "ground_state": {"method": "r²SCAN", "program": "our DFT code", "energy_above_hull_meV_per_atom": 34, "magnetic_order": "none"}, "notes_on_the_results": {"notes": ["Aligned by the mean electrostatic potential, HSE06's valence-band top lies 0.71 eV below r²SCAN's, and its conduction-band bottom 0.41 eV above r²SCAN's, whose gap is 4.30 eV with the supercell's settings. Unless it is said below, a deep level stays put while those edges move, so its depth changes by that edge's shift.", "The formation energies and levels are from single points in our DFT code with r²SCAN, at the same k-point, on the structures that VASP relaxed: the perfect cell's and the defect's at charges of +1, 0 and −1, and also as the trapped electron distorts it. The elements' energies are our DFT code's too, as the chemical potentials are. The structures, the spins and the orbitals that decide which states count are VASP's. So are r²SCAN's own gap and band edges above.", "The level (+1/−1) takes more than one electron at once (negative U), and there the charge 0 lies 0.92 eV higher with its electron self-trapped (and its self-interaction taken out).", "At a charge of +1, it has 1 O at 1.01 Å. At a charge of −1, it has 8 O at 2.16 to 2.61 Å and 6 Zr at 2.20 to 2.63 Å.", "These further numbers aren't settled. The distortion that traps the electron costs 0.99 eV, so that its light would peak at 3.85 eV.", "With the Fermi level at the valence-band top, the formation energy is 2.71 eV at a charge of 0. By these runs that charge is never stable.", "H₂ is taken as no richer than at 1000 K and 1 bar, and all else is at 0 K. Steam and hydrogen's other gaseous compounds are counted only as solids at 0 K, so in a crystal that hydrogen reduces easily the true formation energy is higher. With the Fermi level less than 2.13 eV above the valence-band top its energy is below zero, so it would form until it had pushed the Fermi level back."]}, "run_times": {"this_property": ["Our DFT code, r²SCAN single point (25 atoms, 32 k-points): 13 s on 4 vCPUs (Intel Xeon Platinum 8259CL).", "Our DFT code, HSE06 single point with band energies (25 atoms, 25 k-points, bands at 4 k-points): 82 s on 16 vCPUs (AMD EPYC).", "Our DFT code, r²SCAN single point with band energies (25 atoms, 81 k-points, bands at 4 k-points): 16 s on 4 vCPUs (AMD EPYC).", "Our DFT code, r²SCAN DFPT Γ-point phonons, permittivity and Born charges with their ground state (25 atoms, 32 k-points, further k-points of its own for the field's response): 55 s on 16 vCPUs (Intel Xeon).", "pydefect, finite-size charge corrections, 16 runs: 2 to 4 s each on 4 vCPUs (AMD EPYC), summing to 47 s.", "Our DFT code, r²SCAN single point, 5 runs (1 k-point): from 39 s (76 atoms, charged cell) to 94 s (76 atoms, spin-polarised) on 4 vCPUs (Intel Xeon), summing to 4.3 min.", "Our DFT code, r²SCAN single point with band energies (25 atoms, 81 k-points, bands at 13 k-points): 45 s on 4 vCPUs (Intel Xeon).", "Its runs, timed or not, include those on the perfect crystal, and any on an element, but not those behind its hull of competing phases."]}}